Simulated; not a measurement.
{"what": "The least recoil energy that knocks Y off a surface, as in sputtering and in the ion step of plasma atomic layer etching", "surface": "fluorinated bixbyite Y₂O₃(111), with 3.1 bridging F per nm²", "kick": "It's given to the Y atom, along the outward normal.", "series": "Other records change the material, its ending, the modifier, its coverage, the kicked atoms or the angle.", "method": "Born–Oppenheimer molecular dynamics in plane-wave PAW DFT, with r²SCAN in VASP, a cutoff of 400 eV and no dipole correction. It has Γ alone, Gaussian smearing of 0.08 eV, whose free energy it follows, and the PAW files F, O and Y_sv.", "search": "The kicked atoms are given one common velocity, and the rest start still, at 0 K. Velocity Verlet moves them on VASP's forces, with no thermostat and a time step that keeps each move under about 0.1 Å. As bonds stretch, the electrons are solved again from spin-polarised starts, and a lower state is taken. A trial near the threshold then goes back to about where that state became the lower. The energy that it still gains is added to the outward motion of the kicked atoms and their ligands. A trial ends once the leading atom has turned back, or has come clear, with whatever it carries, by 2.5 Å more than the covalent radii's sum and at least 4 Å, or by 0.8 Å less once it's over the whole slab and pulled by under 0.2 eV/Å. One that does neither in 1.6 ps or 700 steps, or that nears the slab's next image, counts as not leaving. One that is clear counts as leaving if it has energy to spare. That is its kinetic energy along the normal, less the binding that remains and the numerical drift of the total energy, of which a hot molecule, or one with atoms that weren't kicked, is charged only its rise's share. The binding comes from the slab and the fragment calculated apart, each neutral and as it stands. Kicks are tried until one that takes it off and one that doesn't lie within 6%. That assumes that a stronger kick never does less, which can fail where the atom runs into others or can take them with it. Where that seemed likely, a weaker kick was tried too.", "limits": "This is one site and one direction, and counts only the first flight. What leaves is taken to be neutral, and the electrons stay in their lowest state that was found. Their total spin is free to change, which a real flight may be too quick for, and would then cost more. There are no vibrations, which would spread the threshold, and no spin–orbit coupling, which would lower it for a heavy open-shell atom. It isn't the ion energy at which sputtering begins, since an ion passes on only part of its energy, and that has to be turned outwards.", "check_against_measurements": "Three thresholds in r²SCAN were checked against electron-beam damage. A threshold's largest part is the energy to free an atom, which was checked by 24 elements' cohesive energies, without zero-point or spin–orbit terms. In r²SCAN those are a mean of 0.36 eV (6%) off, and the differences between elements 0.51 eV (25%), of which 94% have the right sign. The three thresholds meet the marks that were set beforehand, and those differences miss theirs, of 20%. Neither check has a surface of this sort, so it's unchecked.", "slab": "Y₄₈F₁₂O₆₆, over 194 Å². The slab was cut from the bulk crystal, with 3 trilayers, of which the lowest is held. Some of the top layer's O were each exchanged for two F, at places that were sought with the learned potential PET-MAD and ranked in r²SCAN+rVV10. Its back has the same ending, which is held too. Its lattice is r²SCAN+rVV10's, from our DFT code. Its free atoms were relaxed in r²SCAN in VASP, to a largest force of 0.02 eV/Å.", "threshold_in_r²SCAN": {"eV": 10.9, "between_eV": [10.71, 11.14], "found": "as the middle of those two kicks, to within 2.0%", "the_Y_leaves_just_above_it_as": "YF₃"}, "the_kicked_atoms": {"about": "In r²SCAN, before the kick. Bonds are judged by distance, up to 1.25 times the covalent radii's sum, but none is counted between a compound's cations, and only one for an H on a non-metal. Bader's charges scatter by about 0.1 e between like atoms.", "kicked_mass_Da": 88.9, "depth_of_the_Y_under_the_highest_atom_Å": 1.35, "bonds_to_the_rest_Å": {"Y–O": [2.19, 2.19, 2.19], "Y–F": [2.34, 2.34, 2.34]}, "in_the_way": "Going straight, a kicked Y would pass 2.04 Å from F 122. They're 2.34 Å apart at rest, and their covalent radii sum to 2.47. That atom is carried off too.", "Bader_charges_e": {"the_kicked_Y": 2.24, "mean_of_the_atoms_that_hold_it": {"F": -0.85, "O": -1.47}}, "the_slab's_gap_on_these_k_points_eV": 4.38}, "frozen_removal_energy": {"about": "The energy to take the kicked atoms far away with every atom frozen, theirs and the slab's, as single points on the r²SCAN structure. The slab and the free atoms are each neutral, and each the lowest that a few starting spins led to. The other methods start from r²SCAN's electronic states, and only rVV10 has long-range dispersion. Nothing relaxes, so it's more than a desorption energy.", "eV": {"r²SCAN": 18.95, "r²SCAN+rVV10": 19.26, "PBEsol": 19.12, "RPBE": 17.02, "HSE06": 18.77}, "the_methods": "agree that it costs energy", "spread_eV": 2.24, "spread_%_of_r²SCAN's": 11.8, "moments_in_r²SCAN_μB": {"free Y": 1, "the slab that is left": 3.0}}, "trials_in_r²SCAN": [{"kick_eV": 10.3, "outcome": "the Y turned back", "after_fs": 304, "steps_calculated": 106, "highest_rise_Å": 3.26, "drift_of_the_total_energy_%_of_the_kick": 4.9}, {"kick_eV": 10.71, "outcome": "the Y turned back", "after_fs": 312, "steps_calculated": 109, "highest_rise_Å": 3.93, "drift_of_the_total_energy_%_of_the_kick": 3.7}, {"kick_eV": 11.14, "outcome": "YF₃ leaves", "after_fs": 485, "steps_calculated": 167, "highest_rise_Å": 4.49, "binding_that_remains_eV": -0.29, "spare_eV": 0.09, "drift_of_the_total_energy_%_of_the_kick": 6.4}, {"kick_eV": 12.05, "outcome": "YF₃ leaves", "after_fs": 251, "steps_calculated": 90, "highest_rise_Å": 5.09, "binding_that_remains_eV": 0.36, "spare_eV": 0.14, "drift_of_the_total_energy_%_of_the_kick": 3.1}, {"kick_eV": 13.03, "outcome": "YF₃ leaves", "after_fs": 201, "steps_calculated": 74, "highest_rise_Å": 5.03, "kinetic_energy_along_the_normal_eV": 1.73, "binding_that_remains_eV": 0.35, "spare_eV": 1.17, "drift_of_the_total_energy_%_of_the_kick": 2.0}, {"kick_eV": 16.49, "outcome": "YF₃ leaves", "after_fs": 131, "steps_calculated": 57, "highest_rise_Å": 4.68, "kinetic_energy_along_the_normal_eV": 4.79, "binding_that_remains_eV": 0.5, "spare_eV": 4.14, "drift_of_the_total_energy_%_of_the_kick": 1.0}, {"kick_eV": 26.84, "outcome": "YF₃ leaves", "after_fs": 109, "steps_calculated": 69, "highest_rise_Å": 5.62, "kinetic_energy_along_the_normal_eV": 11.52, "spare_eV": 10.77, "drift_of_the_total_energy_%_of_the_kick": 0.5}], "the_slowest_flight_that_left": {"about": "In r²SCAN, after the kick of 11.14 eV. The rise, the kinetic energy and the pull are along the normal, for the centre of mass of the kicked atoms with any ligands that hung on them, less any that have broken away. Their moment is that within the PAW spheres, which hold only part of it.", "columns": ["fs", "rise_Å", "kinetic_energy_eV", "the_cell's_potential_energy_eV", "pull_back_eV_per_Å", "moment_μB"], "rows": [[10.46, 0.5, 9.93, 1.17, 4.34, 0.0], [22.83, 1.04, 7.19, 3.31, 5.4, 0.0], [37.89, 1.57, 4.36, 5.41, 5.31, 0.0], [55.82, 2.03, 2.04, 7.27, 4.44, 0.0], [85.82, 2.5, 0.78, 8.24, 0.61, 0.0], [127.82, 3.02, 0.67, 9.08, -0.02, 0.0], [169.82, 3.54, 0.72, 9.53, 0.59, 0.0], [214.82, 4.04, 0.83, 9.42, -2.19, 0.0]], "hardest_pull_eV_per_Å": 5.44, "at_a_rise_of_Å": 0.95, "as_YF₃_comes_clear": {"angle_from_the_normal_deg": 3, "kinetic_energy_of_its_sideways_motion_eV": 0.0, "kinetic_energy_of_its_rotation_and_vibration_eV": 0.6, "kinetic_energy_of_the_slab_eV": 0.96, "largest_move_of_an_atom_of_the_slab_Å": 0.38}}, "least_energy_of_a_particle_that_could_give_the_kick": {"about": "By the kinematics of one elastic head-on collision, from the r²SCAN threshold. They hold only for one direct hit from behind the atom, as by an electron that has crossed a thin foil, and aren't thresholds for a plasma's ions.", "an_ion_eV": {"He": 66.3, "Ne": 18.1, "Ar": 12.8, "Kr": 10.9, "Xe": 11.3}, "an_electron_keV": 334.0}, "tests_of_the_method": {"The frozen removal energy in r²SCAN on a shifted 2×2 mesh": {"eV": 18.96, "difference_eV": 0.0, "difference_%": 0.0}}, "structure": {"about": "In Å, with atoms counted from 0.", "cell": [[14.966, 0.0, 0.0], [-7.483, 12.961, 0.0], [0.0, 0.0, 22.6]], "symbols": ["F", "F", "F", "F", "F", "F", "O", "O", "O", "O", "O", "O", "O", "O", "O", "Y", "Y", "Y", "Y", "Y", "Y", "Y", "Y", "Y", "Y", "Y", "Y", "Y", "Y", "Y", "Y", "O", "O", "O", "O", "O", "O", "O", "O", "O", "O", "O", "O", "O", "O", "O", "O", "O", "O", "O", "O", "O", "O", "O", "O", "Y", "Y", "Y", "Y", "Y", "Y", "Y", "Y", "Y", "Y", "Y", "Y", "Y", "Y", "Y", "Y", "O", "O", "O", "O", "O", "O", "O", "O", "O", "O", "O", "O", "O", "O", "O", "O", "O", "O", "O", "O", "O", "O", "O", "O", "Y", "Y", "Y", "Y", "Y", "Y", "Y", "Y", "Y", "Y", "Y", "Y", "Y", "Y", "Y", "Y", "O", "O", "O", "O", "O", "O", "O", "O", "O", "F", "F", "F", "F", "F", "F"], "positions": [[12.923, 3.493, 2.0], [4.047, 0.017, 2.001], [5.474, 9.456, 2.006], [1.732, 9.696, 2.212], [-1.782, 9.61, 2.212], [0.049, 6.609, 2.212], [3.622, 6.319, 2.573], [0.197, 12.935, 2.573], [-3.82, 6.661, 2.574], [9.258, 3.16, 2.781], [5.593, 3.358, 2.781], [7.597, 6.435, 2.781], [10.936, 0.109, 2.799], [2.113, 3.43, 2.799], [9.4, 9.412, 2.8], [-1.974, 5.538, 3.064], [-1.698, 11.896, 3.064], [3.67, 8.48, 3.064], [5.602, 5.561, 3.154], [7.346, 2.067, 3.154], [9.499, 5.325, 3.154], [11.31, 2.242, 3.223], [3.773, 2.04, 3.223], [7.366, 8.671, 3.223], [0.0, 8.638, 3.348], [1.764, 5.469, 3.401], [-3.626, 8.694, 3.401], [1.86, 11.75, 3.402], [5.291, 12.004, 3.497], [0.272, 2.369, 3.498], [-5.563, 11.536, 3.499], [13.347, 1.215, 3.743], [1.866, 0.789, 3.745], [7.237, 10.947, 3.746], [-0.263, 4.499, 4.07], [-3.451, 10.934, 4.072], [3.713, 10.479, 4.072], [5.409, 7.783, 4.095], [11.52, 4.381, 4.097], [5.519, 0.789, 4.097], [1.77, 7.746, 4.28], [-0.112, 10.617, 4.281], [-1.658, 7.552, 4.281], [9.165, 5.408, 5.305], [7.586, 2.315, 5.306], [5.697, 5.23, 5.305], [11.039, 1.946, 5.465], [3.651, 2.423, 5.466], [7.758, 8.583, 5.465], [-4.039, 8.619, 5.626], [2.035, 5.15, 5.625], [2.003, 12.145, 5.626], [-5.749, 11.67, 5.728], [5.5, 12.099, 5.726], [0.248, 2.142, 5.727], [10.99, 4.209, 6.194], [5.636, 1.334, 6.194], [5.823, 7.409, 6.193], [2.117, 0.934, 6.113], [13.096, 1.361, 6.112], [7.236, 10.656, 6.113], [7.483, 4.318, 6.357], [-3.741, 10.794, 6.312], [3.738, 10.8, 6.312], [0.003, 4.319, 6.312], [9.329, 7.307, 6.474], [3.971, 4.422, 6.474], [9.149, 1.224, 6.474], [-2.116, 7.695, 6.52], [0.242, 10.941, 6.519], [1.874, 7.277, 6.52], [-1.741, 9.92, 6.898], [-0.24, 6.488, 6.898], [1.982, 9.505, 6.898], [5.484, 9.46, 7.013], [4.03, 0.014, 7.014], [12.936, 3.477, 7.013], [11.309, 6.213, 7.184], [3.928, 6.683, 7.184], [7.213, 0.056, 7.185], [5.791, 3.22, 7.389], [7.378, 6.332, 7.389], [9.28, 3.4, 7.39], [1.65, 1.093, 8.356], [7.608, 10.981, 8.356], [13.192, 0.876, 8.356], [9.448, 7.85, 8.569], [3.442, 4.253, 8.569], [9.56, 0.849, 8.57], [3.76, 11.123, 8.544], [-4.031, 10.65, 8.545], [0.273, 4.14, 8.544], [0.228, 10.649, 8.86], [-1.856, 7.83, 8.861], [1.628, 7.435, 8.861], [-1.936, 10.042, 9.131], [-0.247, 6.258, 9.131], [2.185, 9.614, 9.132], [5.624, 9.851, 9.228], [-3.863, 12.901, 9.229], [-1.76, 3.16, 9.228], [-7.482, 12.957, 9.289], [0.118, 12.915, 9.427], [-3.763, 6.6, 9.427], [3.646, 6.398, 9.427], [7.624, 6.571, 9.547], [5.461, 3.312, 9.547], [9.365, 3.068, 9.547], [11.306, 0.148, 9.586], [9.182, 9.71, 9.587], [1.963, 3.091, 9.586], [-1.925, 12.168, 9.837], [-2.095, 5.204, 9.836], [4.021, 8.54, 9.837], [9.383, 5.28, 9.911], [7.367, 2.19, 9.911], [5.699, 5.482, 9.911], [3.807, 1.967, 10.09], [7.285, 8.676, 10.09], [11.358, 2.308, 10.09], [-0.054, 2.032, 10.436], [-5.692, 11.985, 10.436], [5.748, 11.893, 10.436], [2.017, 12.07, 10.635], [-3.988, 8.66, 10.638], [1.97, 5.175, 10.635]], "held_atoms": [0, 1, 2, 3, 4, 5, 6, 7, 8, 9, 10, 11, 12, 13, 14, 15, 16, 17, 18, 19, 20, 21, 22, 23, 24, 25, 26, 27, 28, 29, 30, 31, 32, 33, 34, 35, 36, 37, 38, 39, 40, 41, 42], "kicked_atoms": [101], "direction_of_the_kick": [0, 0, 1], "moves_of_over_0.2_Å_by_the_end_of_the_trial_at_11.14_eV": {"O 83": [0.31, 0.21, 0.01], "O 84": [0.02, -0.38, 0.01], "O 85": [-0.35, 0.17, 0.01], "Y 98": [0.07, -0.16, -0.14], "Y 99": [0.1, 0.14, -0.14], "Y 100": [-0.17, 0.02, -0.14], "Y 101": [0.01, 0.0, 4.23], "F 120": [1.78, -1.08, 3.43], "F 121": [-1.77, -0.98, 3.46], "F 122": [0.1, 2.04, 3.57]}}, "run_times": ["r²SCAN relaxation in VASP (126 atoms): 1,563 s on 32 vCPUs (Intel Xeon).", "single point in VASP (r²SCAN), 9 runs (122 to 126 atoms): 244 to 1,968 s each on 32 vCPUs (AMD EPYC, Intel Xeon).", "single points of a free atom or molecule in VASP, in several spin states (r²SCAN), 6 runs (1 to 4 atoms): 182 to 1,031 s each on 16 vCPUs (AMD EPYC).", "a leg of a r²SCAN trajectory in VASP, 33 runs (126 atoms): 533 to 11,752 s each on 32 vCPUs (AMD EPYC, Intel Xeon).", "single points in VASP (r²SCAN, r²SCAN+rVV10, PBEsol, RPBE), 2 runs (125 to 126 atoms): 549 to 841 s each on 32 vCPUs (AMD EPYC).", "single points of a free atom or molecule in VASP, in several spin states (r²SCAN, r²SCAN+rVV10, PBEsol, RPBE) (1 atoms): 525 s on 16 vCPUs (AMD EPYC).", "r²SCAN single point in VASP, with Bader's charges by critic2 (126 atoms): 389 s on 32 vCPUs (AMD EPYC).", "single points in VASP (r²SCAN, HSE06), 2 runs (125 to 126 atoms): 1,959 to 5,814 s each on 32 vCPUs (AMD EPYC, Intel Xeon).", "single points of a free atom or molecule in VASP, in several spin states (r²SCAN, HSE06) (1 atoms): 472 s on 16 vCPUs (AMD EPYC)."]}